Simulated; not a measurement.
{"formula": "NdRuAsO", "space_group": "P4/nmm", "property": "orbital make-up of the electronic states", "method": {"name": "r²SCAN, with Löwdin's projections of the states", "program": "our DFT code", "known_error": "In our tests on 61 crystals, our DFT code and VASP agreed within 0.05 eV on a centre and 1 point on a share nine times in ten, but another choice of orbitals often changes a share by 10 to 60% of itself, and typically moves a centre by 0.1 eV, or by 0.3 for an early metal's d and 0.7 for a metal's p."}, "notes": ["Our DFT code projects the states on free atoms' orbitals, made orthogonal by Löwdin's method, and our own script averages over energy, so counts and shares are approximate.", "A shell's centre is the mean energy of the middle 80% of its filled states, over all its element's atoms, and its marks are the means around their 10% and 90% points. Its count includes its share of the bonds, so a formally empty shell has one too.", "What a shell has below the lowest energy that is counted, as in the 2s bands of N, O and F, is left out, so its count can be short.", "Energies are from the Fermi level, and states are counted down to −12 eV, or −17 for As 4s. A shell may have gaps between its marks, so its centre is a mean and needn't be a level. Weight in a distant band can pull a mark far out, and the centre too.", "Densities of states are of both spins, and are converged to about 5%, except beside narrow peaks and in dips. Those at the Fermi level are averaged over about 0.1 eV, so beside a steep edge they take in its tail.", "The rest of the states lies in shells that aren't named, such as most elements' outer s, or in no orbital, as between the atoms. Most metals' empty p shells aren't projected on, so their neighbours' counts and shares take in part of that weight.", "The d shell of Nd is wide enough to take in part of the neighbours' states, so its weight in the filled states and at the Fermi level can be too high.", "The remaining notes are on the crystal's structure and ground state.", "Nd is calculated as trivalent, with its 4f electrons held in the core, so their moment and levels are left out. Its PAW file is pslibrary's, regenerated with an added f projector that was set by agreement with VASP."], "values": {"filled_shells": {"Nd 5d": {"electrons_per_atom": 1.4, "centre_eV": -4.27, "lower_mark_eV": -6.2, "upper_mark_eV": -1.8}, "Ru 4d": {"electrons_per_atom": 7.5, "centre_eV": -2.34, "lower_mark_eV": -5.0, "upper_mark_eV": -0.5}, "As 4s": {"electrons_per_atom": 1.6, "centre_eV": -11.66, "lower_mark_eV": -12.2, "upper_mark_eV": -7.4}, "As 4p": {"electrons_per_atom": 3.5, "centre_eV": -3.92, "lower_mark_eV": -5.4, "upper_mark_eV": -1.5}, "O 2p": {"electrons_per_atom": 4.8, "centre_eV": -4.06, "lower_mark_eV": -5.0, "upper_mark_eV": -3.0}}, "states_at_the_fermi_level_per_eV_per_atom": 0.22, "mean_states_per_eV_per_atom_in_ranges_from_the_fermi_level": {"−1.5 to 0 eV": 0.63, "−0.3 to 0 eV": 0.33, "0 to 0.3 eV": 0.19, "0 to 1.5 eV": 0.18}, "shares_at_the_fermi_level_percent": {"Ru 4d": 75, "As 4p": 12, "Nd 5d": 7, "O 2p": 2, "the rest": 4}, "states_at_the_fermi_level_per_eV_per_atom_of_its_element": {"Nd 5d": 0.058, "Ru 4d": 0.66, "As 4s": 0.002, "As 4p": 0.11, "O 2p": 0.014}}, "structure": {"origin_choice": 2, "cell": {"a": 4.089, "c": 8.388}, "sites": [["Nd", "2c", 0.25, 0.25, 0.3624], ["Ru", "2a", 0.75, 0.25, 0], ["As", "2c", 0.25, 0.25, 0.8455], ["O", "2b", 0.75, 0.25, 0.5]], "relaxed_in": "r²SCAN", "starting_structure": "a calculated one from the Materials Project"}, "ground_state": {"method": "r²SCAN", "program": "our DFT code", "energy_above_hull_meV_per_atom": 0, "magnetic_order_without_4f_moments": "none"}, "notes_on_the_results": {"notes": ["Within 1.5 eV of the Fermi level the density of states, per eV and atom and averaged over about 0.1 eV, is highest (1.02) at −1.00 eV. It stays above half of that from −1.48 to −0.43 eV. Within 1.5 eV of the Fermi level it is lowest (0.12) at +0.45 eV."]}, "run_times": {"this_property": ["Our DFT code, r²SCAN single point with density of states (8 atoms, 405 k-points, 2,048-point k-mesh for the density of states): 14 s on 16 vCPUs (AMD EPYC)."]}}